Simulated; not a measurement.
{"formula": "TaON", "space_group": "C2/m", "property": "point defect", "of": {"defect": "Co on Ta's site", "site": ["Ta", "4i", 0.1885, 0, 0.8049]}, "method": {"name": "HSE06 supercell at one k-point, with the atoms held where r²SCAN left them after a search in PBEsol, and corrected for its size", "program": "VASP 6.6.1, with our DFT code for the band gap and the permittivities, and pydefect 0.10.1 for the correction", "known_error": "Twelve levels of V to Ni in five semiconductors, none an oxide or halide, lay 0.2 eV too near the valence band on average and up to 0.75."}, "notes": ["VASP then ran HSE06 on seven of the defect's structures and on the perfect cell, with the atoms held. Those are the states that were stable in r²SCAN or might become so, and the hybrid hasn't tested any other charge. The valence-band top is the perfect cell's highest level, moved by r²SCAN's step from its k-point to the true top, and the gap of 3.4 eV is HSE06's by our DFT code. These values leave out spin–orbit coupling, which hardly changes the ground state's gap.", "Where Co has a partly filled d or f shell, its levels are less sure, since its structures and spins are r²SCAN's, and a hybrid too can misplace such a shell.", "Only the nearest neighbours are listed, so longer bonds may be left out.", "In such a compound of Ta, HSE06's gap may be too wide as well as too narrow, and the levels' depths err with it.", "The remaining notes are on the crystal's structure and ground state.", "A real form can lie above another if it is made at high pressure or temperature. DFT can also misrank two forms, as r²SCAN puts rutile above anatase, and hcp Co above bcc.", "The gap in r²SCAN is typically 20 to 30% too narrow, by our tests."], "caution": "Some of these results are doubtful; see the notes after them.", "values": {"host_band_gap_eV": 3.38, "stable_charges": [1, 0, -1, -2, -3], "transition_levels": [{"charges": "+1/0", "above_valence_band_eV": 0.46, "below_conduction_band_eV": 2.91}, {"charges": "0/-1", "above_valence_band_eV": 0.8, "below_conduction_band_eV": 2.58}, {"charges": "-1/-2", "above_valence_band_eV": 1.15, "below_conduction_band_eV": 2.23}, {"charges": "-2/-3", "above_valence_band_eV": 1.42, "below_conduction_band_eV": 1.96}]}, "structure": {"cell": {"a": 13.063, "b": 3.857, "c": 6.722, "beta": 107.68}, "sites": [["Ta", "4i", 0.1023, 0, 0.2078], ["Ta", "4i", 0.1885, 0, 0.8049], ["O", "4i", 0.1403, 0, 0.5065], ["O", "4i", 0.3649, 0, 0.7892], ["N", "4i", 0.0543, 0, 0.863], ["N", "4i", 0.2586, 0, 0.1476]], "relaxed_in": "r²SCAN", "starting_structure": "a measured one from the Crystallography Open Database"}, "ground_state": {"method": "r²SCAN", "program": "our DFT code", "energy_above_hull_meV_per_atom": 42, "magnetic_order": "none"}, "notes_on_the_results": {"notes": ["Charges from +2 to −4 were calculated, in a supercell of 72 atoms whose images lie 9.7 Å apart. There, at one mean-value k-point, away from Γ, VASP relaxed 35 defect structures with PBEsol, and then, with r²SCAN, the best at each charge that the defect held. A relaxation stops, often at its first step in the second functional, once it is predicted to gain under 4 meV more in the first or 8 meV in the second, and that gain is counted. One that runs out of steps may have up to 50 meV left. The size correction (after Kumagai and Oba) uses a static permittivity of 31 to 41 by axis. Of two sites it is on the one that is lowest at a charge of −2, by 0.43 eV in PBEsol. Its other charges were started only there, and on another site its levels may differ.", "As the Fermi level rises through the gap, the defect's charge goes from +1 to 0, then −1, then −2, then −3. (+1/0) lies 0.46 eV above the valence-band top and 2.91 eV below the conduction-band bottom. (0/−1) lies 0.80 eV above the valence-band top and 2.58 eV below the conduction-band bottom. (−1/−2) lies 1.15 eV above the valence-band top and 2.23 eV below the conduction-band bottom. (−2/−3) lies 1.42 eV above the valence-band top and 1.96 eV below the conduction-band bottom.", "Counting from the valence-band top, the study from r²SCAN's energies, in the same gap, has (+2/+1) at 0.20 eV; (+1/0) at 0.75 eV; (0/−1) at 1.13 eV; (−1/−2) at 1.52 eV; (−2/−3) at 2.04 eV; (−3/−4) at 3.30 eV.", "At a charge of −2, it has 4 N at 1.92 to 1.99 Å and 2 O at 1.95 to 2.13 Å, where Ta had 1 O at 1.91 Å and 4 N at 1.91 to 2.21 Å. At a charge of −3, with three unpaired electrons and 90% of the atoms' spin on one Co, it has 3 N at 1.93 to 2.05 Å and 1 O at 1.94 Å, where Ta had 1 O at 1.91 Å and 4 N at 1.91 to 2.21 Å (of which 1 N is now 2.41 Å away). At a charge of −1, with one unpaired electron and 81% of the atoms' spin on one Co, it has 4 N at 1.81 to 1.96 Å and 1 O at 1.95 Å, where Ta had 1 O at 1.91 Å and 4 N at 1.91 to 2.21 Å. At a charge of 0, with two unpaired electrons and 62% of the atoms' spin on one Co, it has 4 N at 1.69 to 1.98 Å and 1 O at 1.95 Å, where Ta had 1 O at 1.91 Å and 4 N at 1.91 to 2.21 Å. At a charge of +1, with one unpaired electron and 67% of the atoms' spin on one Co and one N, it has 4 N at 1.63 to 1.94 Å and 1 O at 1.94 Å, where Ta had 1 O at 1.91 Å and 4 N at 1.91 to 2.21 Å.", "At a charge of +2, HSE06 leaves a force of 1.6 eV/Å, net of any in the perfect cell, on an atom of a localised state that misses being stable by 0.45 eV, so that state might gain up to some tenths of an eV by relaxing.", "The remaining notes are on the crystal's structure and ground state.", "The crystal lies 42 meV per atom above another structure of this formula, a measured one (COD 1525454) in space group P2_1/c."]}, "run_times": {"this_property": ["Our DFT code, r²SCAN single point (12 atoms, 72 k-points): 8 s on 4 vCPUs (AMD EPYC).", "Our DFT code, HSE06 single point with band energies (12 atoms, 72 k-points, bands at 7 k-points): 78 s on 16 vCPUs (AMD EPYC).", "Our DFT code, r²SCAN single point with band energies (12 atoms, 135 k-points, bands at 4 k-points): 10 s on 4 vCPUs (AMD EPYC).", "Our DFT code, r²SCAN DFPT Γ-point phonons, permittivity and Born charges with their ground state (12 atoms, 96 k-points, further k-points of its own for the field's response): 35 s on 16 vCPUs (AMD EPYC).", "pydefect, finite-size charge corrections, 48 runs: 2 to 4 s each on 4 vCPUs, summing to 1.9 min.", "Its runs, timed or not, include those on the perfect crystal, and the semilocal search for the defect's structures."]}}